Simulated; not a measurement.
{"formula": "KCo(SeO4)2", "space_group": "C2/m", "property": "band gap", "method": {"name": "HSE06, without phonons or spin–orbit coupling", "program": "dft", "known_error": "In our tests on 44 magnetic insulators of 3d metals, HSE06 missed the measured gap, mostly an edge of absorption, by 0.7 eV on average, and was usually too wide."}, "notes": ["Whether the gap is direct is judged in the zone of the magnetic cell, which is twice as large as the crystal's primitive cell and folds its bands.", "Excitations within a partly filled d shell can absorb light far below this gap.", "The remaining notes are on the crystal's structure and ground state.", "r²SCAN+U can choose the wrong magnetic order, or give one to a crystal that really has none."], "structure": {"cell": {"a": 8.283, "b": 5.429, "c": 7.874, "beta": 95.78}, "sites": [["K", "2a", 0, 0, 0], ["Co", "2c", 0, 0, 0.5], ["Se", "4i", 0.3752, 0, 0.6971], ["O", "4i", 0.2382, 0, 0.5296], ["O", "4i", 0.3095, 0, 0.8831], ["O", "8j", 0.0064, 0.254, 0.3177]], "relaxed_in": "r²SCAN+U (U = 2.3 eV on Co)", "starting_structure": "a calculated one from the Open Quantum Materials Database"}, "values": {"band_gap_eV": 2.91, "gap_type": "indirect", "least_direct_gap_eV": 2.97, "sizes_of_the_largest_moments_within_atomic_spheres_μB": {"Co": 3.14}}, "ground_state": {"method": "r²SCAN+U", "program": "dft", "energy_above_hull_meV_per_atom": 11, "band_gap_eV": 1.59, "magnetic_order": "antiferromagnetic", "kind_of_order_is_decided_in_this_method": false}, "notes_on_the_results": {"notes": ["The remaining notes are on the crystal's structure and ground state.", "The crystal's relaxation began in space group P-1 with 12 atoms in the primitive cell, and ended within 0.03 Å of the higher symmetry of space group C2/m."]}, "run_times": {"this_property": ["HSE06 single point with band energies (24 atoms, 30 k-points, bands at 8 k-points, spin-polarised): 95 s on 16 vCPUs (Intel Xeon)."]}}